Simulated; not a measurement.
{"formula": "FeAl3", "space_group": "P4_2/mnm", "property": "point defect", "of": {"defect": "Fe vacancy"}, "method": {"name": "HSE06 supercell at one k-point, with the atoms held where r²SCAN left them after a search in PBEsol, and corrected for its size", "program": "VASP 6.6.1, with our DFT code for the band gap and the permittivities, and pydefect 0.10.1 for the correction"}, "notes": ["Charges from +2 to −4 were calculated, in a supercell of 64 atoms whose images lie 10.8 Å apart. There, at one mean-value k-point, away from Γ, VASP relaxed 16 defect structures with PBEsol, and then, with r²SCAN, the best at each charge that the defect held. A relaxation stops, often at its first step in the second functional, once it is predicted to gain under 4 meV more in the first or 8 meV in the second, and that gain is counted. One that runs out of steps may have up to 50 meV left. The size correction (after Kumagai and Oba) uses a static permittivity of 34 to 53 by axis.", "HSE06 may make the gap of a non-magnetic compound of Fe far too wide, as it does pyrite's by over 1 eV, so levels may lie nearer one edge or both than is given.", "The remaining notes are on the crystal's structure and ground state.", "r²SCAN puts the magnetic metals Cr, Fe and Co too low in energy beside many of their compounds, so one that has been made can seem unstable, most of all where that element is among its competing phases.", "In an intermetallic compound, boride, carbide or silicide of a transition metal, the gap in r²SCAN can be too wide as well as too narrow."], "caution": "Some of these results are doubtful; see the notes after them.", "values": {"host_band_gap_eV": 0.66, "stable_charges": null, "transition_levels": [{"charges": "0/-1", "above_valence_band_eV": null, "below_conduction_band_eV": null}]}, "structure": {"cell": {"a": 6.239, "c": 6.265}, "sites": [["Fe", "4f", 0.1544, 0.1544, 0], ["Al", "4c", 0, 0.5, 0], ["Al", "8j", 0.344, 0.344, 0.2628]], "relaxed_in": "r²SCAN", "starting_structure": "a calculated one from the Alexandria database"}, "ground_state": {"method": "r²SCAN", "program": "our DFT code", "energy_above_hull_meV_per_atom": 19, "magnetic_order": "none"}, "notes_on_the_results": {"notes": ["VASP then ran HSE06 on four of the defect's structures and on the perfect cell, with the atoms held. Those are the states that were stable in r²SCAN or might become so, and the hybrid hasn't tested any other charge. The valence-band top is the perfect cell's highest level, moved by r²SCAN's step from its k-point to the true top, and the gap of 0.7 eV is HSE06's by our DFT code.", "As the Fermi level rises through the gap, the defect's charge seems to go from 0 to −1. (0/−1) isn't settled: at a charge of 0, a further hole may well be held like the one before it, but this method can't show by how much. It isn't known whether the defect can turn positive.", "Counting from the valence-band top, the study from r²SCAN's energies, in the same gap, has (0/−1) at 0.35 eV.", "At a charge of −1, with one unpaired electron, its 8 nearest Al (at first 2.35 to 2.44 Å away) move about 0.05 Å inwards, and its nearest Fe (at first 2.73 Å away) moves by under 0.05 Å on average.", "At a charge of −1 the host's own atoms have taken moments in the hybrid, which the runs without spin lack. That can make it far too stable, so these levels and energies can't be trusted.", "These further numbers aren't settled. By HSE06's own states, at +2, 0, −1 and −2, (0/−1) lies 1.31 eV inside the valence band."], "on_the_method": {"known_error": "This sort of defect wasn't checked systematically, but donors' levels deeper than 0.1 eV were 0.3 eV from measured ones on average, and anion vacancies' 0.5 eV."}}, "run_times": {"this_property": ["Our DFT code, r²SCAN single point (16 atoms, 36 k-points): 6 s on 4 vCPUs (Intel Xeon Platinum 8488C).", "Our DFT code, HSE06 single point with band energies (16 atoms, 54 k-points, bands at 3 k-points): 60 s on 16 vCPUs (Intel Xeon).", "Our DFT code, r²SCAN single point with band energies (16 atoms, 5×5×5 k-mesh, bands at 4 k-points): 8 s on 4 vCPUs (Intel Xeon 6975P-C).", "Our DFT code, r²SCAN DFPT Γ-point phonons, permittivity and Born charges with their ground state (16 atoms, 5×5×5 k-mesh, further k-points of its own for the field's response): 42 s on 16 vCPUs (AMD EPYC).", "pydefect, finite-size charge corrections, 24 runs: 2 to 4 s each on 4 vCPUs, summing to 58 s.", "Its runs, timed or not, include those on the perfect crystal, and the semilocal search for the defect's structures."]}}